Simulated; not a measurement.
{"formula": "Ca3Ag2Zn", "space_group": "P4/mmm", "property": "optical response and colour of a metal", "method": {"name": "r²SCAN", "program": "dft", "known_error": "In our tests on 21 metals, its reflectance near 633 nm missed the measured one by 4 percentage points in the median, but by 19 to 28 in copper, TiN and AuAl₂, and in an earlier test by 38 in VN."}, "notes": ["The spectrum is that of independent particles, without local fields or spin–orbit coupling. The free electrons' damping isn't calculated, but taken as 0.1 eV. The transitions between bands are smeared by 0.1 eV, and their lifetimes, which would smooth peaks and dips, are left out.", "A reflectance is a flat surface's at normal incidence, and the colour is that of its mirror reflection in daylight. They and ε are means over polarisations. The film is free-standing and has that mean ε, and the sunlight is AM1.5G. The sphere is far smaller than the wavelength, and a value for a range is a mean over photon energy.", "r²SCAN puts the filled d bands of Ag too high, so any transitions from them begin too low, in a true metal by some tenths of an eV.", "The lowest plasmon is taken as the first energy at which ε₁ rises through zero with an ε₂ under 2, or under 5 if that zero is sharp. The strongest peak of energy loss can lie far higher. Over 8 eV ε₁ often grazes zero, so the plasmon can be many eV wide, and another zero could have counted. Its energy hasn't been tested against measurement."], "structure": {"cell": {"a": 3.669, "c": 11.05}, "sites": [["Ca", "1a", 0, 0, 0], ["Ca", "2g", 0, 0, 0.3366], ["Ag", "2h", 0.5, 0.5, 0.1681], ["Zn", "1d", 0.5, 0.5, 0.5]], "relaxed_in": "r²SCAN", "starting_structure": "a calculated one from the Alexandria database"}, "values": {"unscreened_plasma_energy_of_free_electrons_eV": 5.94, "least_unscreened_plasma_energy_over_polarisations_eV": 5.85, "polarisation_of_plasmon_and_onset": "none, as they are those of the mean ε", "lowest_plasmon_eV": 10.48, "interband_onset_eV": null, "reflectance_percent": {"450 nm": 45, "550 nm": 57, "633 nm": 68, "650 nm": 68}, "permittivity_at_633_nm": {"ε1": -8.0, "ε2": 6.3}, "interband_ε2": {"0.5 eV": 30, "0.75 eV": 13, "1 eV": 6.2, "1.25 eV": 3.7, "1.5 eV": 5.6, "2 eV": 5.4, "3 eV": 5.7, "5 eV": 3.0}, "plasmonic_quality_−ε1/ε2_at_633_nm": 1.3, "colour_CIELAB": {"L*": 81, "a*": 4, "b*": 14, "C*": 15}, "sunlight_absorbed_by_an_opaque_piece_percent": 28, "daylight_through_a_10_nm_film_percent": 55, "width_of_hyperbolic_range_eV": 0.0, "absorption_of_a_small_sphere_in_water_um2_per_um3": {"400 to 700 nm": 43, "700 to 1350 nm": 5.6}, "mean_interband_ε2_from_800_to_2500_nm": 9.3}, "ground_state": {"method": "r²SCAN", "program": "dft", "energy_above_hull_meV_per_atom": 37, "magnetic_order": "none"}, "notes_on_the_results": {"notes": ["The free electrons' plasma energy is 5.94 eV (5.9 across c and 6.1 along c). The mean ε₁ first rises through zero at 4.04 eV, but with an ε₂ of 3.2 that is too damped to count as a plasmon. With such a loss a zero counts only if its width is under a fifth of its energy, and this one's width is 2.03 eV. The lowest zero that is sharp, or has little loss, is the plasmon at 10.48 eV. By axis, the lowest plasmons are: 7.03 eV (a zero at 4.04 eV is too damped) across c and none under 8 eV (a zero at 3.97 eV is too damped) along c.", "Up to 8 eV, the mean ε₂ of the transitions between bands has local peaks of 6.5 at 1.7 eV and 4.7 at 4.5 eV. It is already over 1 at 0.3 eV, the lowest energy that is looked at, so no onset is given. A clear window, in which it stays under 1 just above the plasmon, is looked for only where the plasmon lies under 5 eV.", "At 633 nm, depending on the polarisation, it reflects 70% across c and 65% along c, a contrast of 5 points.", "Between 0.5 and 5 eV, a small sphere of it in water absorbs with its most prominent peak at 3.67 eV, where its cross-section for each volume is 95 μm² per μm³ and ε is −2.0 + 3.1i for the polarisation that absorbs most. The sphere's plasmon needs ε₁ near −3.5 and a small ε₂.", "From 7.04 eV to 7.45 eV, ε₁ is negative for one polarisation and positive for another, and that is the widest of several such stretches. But to count as hyperbolic it has to be larger in size than ε₂ in both, and no such range is 0.05 eV wide. Within that stretch it comes nearest at 7.28 eV, where ε is 0.26 + 2.4i across c and −0.13 + 2.3i along c."]}, "run_times": {"this_property": ["r²SCAN single point with independent-particle optics (6 atoms, 392 k-points, 99 bands, k·p interpolation between the k-points): 64 s on 4 vCPUs (AMD EPYC)."]}}